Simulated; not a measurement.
{"formula": "AlCl3", "space_group": "C2/m", "property": "relaxed structure and ground state", "method": {"name": "optB88-vdW", "program": "VASP 6.6.1", "in_general": "The crystal is relaxed with density functional theory in VASP, a plane-wave PAW code, using optB88-vdW, a nonlocal van der Waals functional, with spin. DFT starts from a learned potential's guess (PET-MAD or PET-OMat) where that lies near the starting structure, and from the starting structure too where the guess goes far. A few collinear magnetic orders are tried wherever a moment survives, and the relaxation keeps the starting symmetry unless such an order lowers it. All this is at 0 K, for perfectly ordered crystals, without zero-point energy, spin–orbit coupling or a Hubbard U. VASP gives the energies, forces and stresses, and our own optimiser moves the atoms and the cell, with the stress corrected for the finite cutoff."}, "structure": {"cell": {"a": 5.96, "b": 10.315, "c": 6.118, "beta": 108.55}, "sites": [["Al", "4g", 0, 0.1665, 0], ["Cl", "4i", 0.218, 0, 0.2317], ["Cl", "8j", 0.2474, 0.1778, 0.7708]], "relaxed_in": "optB88-vdW", "starting_structure": "a measured one from the Crystallography Open Database", "before_relaxation": {"space_group": "C2/m", "cell": {"a": 5.914, "b": 10.234, "c": 6.148, "beta": 108.25}, "sites": [["Al", "4g", 0, 0.1662, 0], ["Cl", "4i", 0.2147, 0, 0.2263], ["Cl", "8j", 0.2482, 0.1787, 0.7752]]}}, "values": {"volume_Å3_per_atom": 22.29, "density_g_per_cm3": 2.48, "formation_energy_eV_per_atom": -1.803, "band_gap_eV": 5.0, "least_direct_gap_eV": 5.09, "magnetic_order": "none"}, "measured": ["Measured at an unlisted temperature: a = 5.914 Å, b = 10.234 Å, c = 6.148 Å and β = 108.25° (Zhurnal Neorganicheskoi Khimii 37, 266, 1992; COD 1535669). The relaxed volume is 0.9% larger. In the measured cell, the relaxed fractional coordinates put every atom within 0.04 Å of its measured place."], "notes_on_the_results": {"notes": ["Relaxed AlCl₃: space group C2/m, 8 atoms in the primitive cell, 22.29 Å³ per atom, 2.48 g/cm³", "Neighbours: Al has 6 Cl at 2.34 Å [AlCl₆ octahedron, angles 85 to 94°]. Cl1 has 2 Al at 2.34 Å (94° apart). Cl2 has 2 Al at 2.34 Å (95° apart). The shortest Al–Al distance is 3.44 Å.", "The strongest bonds, judged by their lengths, form layers, and the shortest contact between those is Cl–Cl at 3.64 Å.", "Formation energy: −1.803 eV per atom, from fcc Al (space group Fm-3m) and Cl₂ molecules.", "Magnetism: no moments survive from a start with parallel spins.", "Band gap (optB88-vdW): 5.00 eV, indirect, from the zone-boundary point k = (0, 1, 0) to the zone-boundary point k = (0.5, 0.5, −0.5). The least direct gap is 5.09 eV, at the zone-boundary point k = (0, 1, 0). Here k is in the reciprocal axes of the conventional cell."]}, "run_times": {"this_calculation": ["VASP, optB88-vdW single point (8 atoms, 3×3×3 k-mesh, spin-polarised, light settings): 22 s on 16 vCPUs (AMD EPYC).", "The learned potential PET-OMat, finite-difference Hessian to precondition DFT's relaxation, 2 runs (8 atoms): 8 to 9 s each on 4 vCPUs (AMD EPYC).", "VASP, optB88-vdW relaxation, 2 runs (8 atoms): 63 s (3×3×3 k-mesh, 5 steps) and 2.4 min (5×5×5 k-mesh, 3 steps) on 16 vCPUs (AMD EPYC).", "VASP, optB88-vdW single point with band energies (8 atoms, 60 k-points, bands at 143 k-points): 68 s on 16 vCPUs (AMD EPYC).", "Together these used 81 vCPU-minutes."]}}